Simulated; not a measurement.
{"formula": "KSn2Br5", "space_group": "I4/mcm", "property": "relaxed structure and formation energy", "method": {"name": "r²SCAN+rVV10", "program": "dft", "known_error": "On compounds with a large volume per atom in our tests, it missed measured formation enthalpies by 0.06 eV per atom and volumes by 1.7% on average. Its competing phases and elements may have used any of our builds. Put on one zero, their energies agreed within 0.13 meV per atom in nine of ten, but about one magnetic run in fifty ended in another state."}, "notes": ["A learned potential took the relaxation's first steps, and DFT finished it. No distortion of lower symmetry was looked for, except any that an order of spins or orbitals brings, so the crystal may be unstable against one.", "The values with spin–orbit coupling rest on a further run, with no atom moved. All the others leave it out.", "The hull is built from a list of measured and predicted phases of these elements, in the same method. Most of those were relaxed by a learned potential and then loosely by DFT, which in a few left the potential's cell as it was.", "A label such as Br1 counts that element's sites, in the structure's order.", "The formation energy is relative to bcc K, grey Sn and solid Br₂.", "Our list of phases has no other structure of this formula, so none was compared.", "The gap of a halide in r²SCAN+rVV10 is typically 25 to 35% too narrow, by our tests."], "values": {"formation_energy_eV_per_atom": -1.143, "energy_above_hull_meV_per_atom": 0, "cohesive_energy_eV_per_atom": 3.05, "band_gap_eV": 2.5, "gap_is_direct": false, "least_direct_gap_eV": 2.66, "density_g_per_cm3": 4.56, "volume_Å3_per_atom": 30.77, "magnetic_order": "none", "formation_energy_with_spin_orbit_eV_per_atom": -1.134, "band_gap_with_spin_orbit_eV": 2.44, "least_direct_gap_with_spin_orbit_eV": 2.6, "dimensions_of_bonding": 3, "is_polar": false, "nearest_neighbours_Å": {"Sn–Br": 2.77, "K–Br": 3.49}, "neighbours": {"K": "10 Br (8 at 3.49 and 2 at 3.59 Å)", "Sn": "8 Br (2 at 2.77, 2 at 3.06 and 4 at 3.43 Å)", "Br1": "4 Sn at 3.06 Å and 2 K at 3.59 Å", "Br2": "3 Sn (1 at 2.77 and 2 at 3.43 Å) and 2 K at 3.49 Å"}, "lowest_mixture_of_other_formulas": [{"formula": "KSnBr3", "space_group": "Pnma", "share_of_atoms": 0.625, "formation_energy_eV_per_atom": -1.307, "structure_is_from": "the Materials Project"}, {"formula": "SnBr2", "space_group": "Pnma", "share_of_atoms": 0.375, "formation_energy_eV_per_atom": -0.832, "structure_is_from": "the Materials Project"}], "energy_above_that_mixture_meV_per_atom": -15}, "structure": {"cell": {"a": 8.284, "c": 14.345}, "sites": [["K", "4a", 0, 0, 0.25], ["Sn", "8h", 0.1746, 0.6746, 0], ["Br", "4c", 0, 0, 0], ["Br", "16l", 0.162, 0.662, 0.3609]], "relaxed_in": "r²SCAN+rVV10", "before_relaxation": {"source": "a calculated one from the Materials Project", "space_group": "I4/mcm", "cell": {"a": 8.41, "c": 14.75}, "sites": [["K", "4a", 0, 0, 0.25], ["Sn", "8h", 0.179, 0.679, 0], ["Br", "4c", 0, 0, 0], ["Br", "16l", 0.1647, 0.6647, 0.3633]]}}, "notes_on_the_results": {"notes": ["Through its 8 Br, Sn shares faces with 5 Sn, and corners with 2 Sn. That count leaves out K.", "The relaxed crystal is itself among the listed phases, one from the Materials Project, and the Materials Project or the COD lists a sample in its space group.", "No moments survive from a start with parallel spins.", "The band gap is indirect, from a point near k = (0.3, 0.3, 1) to the zone-boundary point k = (0, 0, 1). The least direct gap lies at the zone-boundary point k = (0, 0, 1). Here k is in the reciprocal axes of the conventional cell."]}, "run_times": {"relaxation_and_ground_state": ["r²SCAN+rVV10 single point, 2 runs (16 atoms, 16 k-points): 6 s and 12 s (spin-polarised) on 4 vCPUs.", "r²SCAN+rVV10 single point (16 atoms, 75 k-points): 4 s on 16 vCPUs (AMD EPYC).", "r²SCAN+rVV10 relaxation (16 atoms, 16 k-points, 8 steps): 24 s on 4 vCPUs (Intel Xeon 6975P-C).", "r²SCAN+rVV10 single point with band energies (16 atoms, 3×3×3 k-mesh, bands at 38 k-points): 20 s on 4 vCPUs (Intel Xeon Platinum 8488C).", "r²SCAN+rVV10 single point with band energies (16 atoms, 3×3×3 k-mesh, bands at 26 k-points): 8 s on 16 vCPUs (AMD EPYC).", "r²SCAN+rVV10+SOC single point with band energies (16 atoms, 16 k-points, bands at 10 k-points): 18 s on 16 vCPUs (AMD EPYC).", "Together these used 12 vCPU-minutes."]}}